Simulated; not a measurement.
{"material": "Mo(110) on TaN-ended TaN(11−21) (ε-TaN structure)", "family": "metal films on conducting carbides and nitrides", "design": {"metal": "Mo(110)", "substrate": "epsilon-TaN(11-21):TaN"}, "interface": "Mo(110) on TaN-ended TaN(11−21) (ε-TaN structure)", "metal_structure": "bcc", "model": "A clean film on a clean face, at 0 K. It is strained to a common cell with at least six of its atoms to a layer, and never to a smaller one or a multiple of that, even where the two lattices match, so it usually meets the face at many different sites. The work of adhesion is the work to part them, or twice the metal's surface energy if that is less. The contact angle follows from it by the Young–Dupré equation.", "method": "r²SCAN+rVV10 with PAW at 450 eV, in the DFT code. The learned potential PET-MAD searched for the face's reconstruction and the film's placing, and DFT relaxed the lowest that it found, with the ceramic's lower half held and the film's outer layers rigid. There is no dipole correction. Each material's crystal and surface energy, and an insulator's band edges, were calculated once beforehand, and aren't among this design's timed runs.", "check_against_measurements": {"summary": "The work of adhesion was compared with published wetting, mostly read at second hand (Samsonov 1980, Xiao 1996, Nicholas 1998, Frage 2002, and others). Nearly all is of liquid drops, whose works were divided by 0.78, the median ratio of the liquids' measured tensions to the calculated surface energies. Only six pairs on these crystals were scored, too few for a verdict. Changes between Ag, Cu, Co and Ni on TiN were 0.89 J/m² off, against 1.68 for predicting none. The one change of substrate was 2.7 J/m² off, against a single doubtful angle for Co on ZrN, so the least change is supported only for a change of metal. On TiN and TiC, Ag, Cu, Co and Sn came out 0.5 to 1.2 J/m² too high. Pairs that reacted in the laboratory or were disputed were left out, though some are allowed here, such as Co on TiC. The angle was not scored, and the height is unchecked. Those six are all on the rock salt structure. Two that were found later, Cu on Mo₂C and Ag on Ti₂SnC, were missed by 0.1 and 0.2 J/m². The second was calculated to wet fully, so its value is just twice silver's surface energy. The other structures are unchecked, as are films of Sb, Bi and compounds.", "properties": {"work of adhesion": {"bar": "missed, with an error in a change of 1.30 J/m² where at most 0.45 was allowed, on 4 independent changes where 8 were needed", "least_change_taken_as_resolved": "1.5 J/m²"}}}, "warnings": ["This face's ending names its highest atoms, or an ionic crystal's highest cation, which needn't make up its whole outer plane."], "work_of_adhesion_J_per_m2": 3.63, "work_to_part_J_per_m2": 3.63, "work_to_part_before_sides_relax_J_per_m2": 4.63, "work_to_part_by_PET_MAD_J_per_m2": 3.08, "given_back_as_sides_relax_J_per_m2": {"film": 0.72, "ceramic": 0.28}, "contact_angle_degrees": 86, "metal_surface_energy_J_per_m2": 3.37, "ceramic_surface_energy_mean_of_both_faces_J_per_m2": 3.29, "first_layer_above_highest_ceramic_atom_angstrom": 2.02, "first_layer_to_nearest_ceramic_atom": {"Mo–Ta": {"least_angstrom": 2.54, "mean_angstrom": 2.76, "film_atoms": 10, "film_atoms_near_the_least": 8, "near_means_within_angstrom": 0.35}, "Mo–N": {"least_angstrom": 2.18, "mean_angstrom": 2.65, "film_atoms": 10, "film_atoms_near_the_least": 5, "near_means_within_angstrom": 0.35}}, "in_the_top_angstrom_of_a_cell_of_the_bare_face": "3 N and 3 Ta", "area_angstrom2": 70.0, "film_principal_strains": [0.06, -0.0549], "angle_as_laid_between_film_shortest_in_plane_bond_and_face_shortest_repeat_degrees": 24.8, "k_mesh": [4, 2, 1], "crystals": ["TaN is indexed in P-62m, with a = 5.189 Å, c = 2.904 Å, as DFT relaxed it. It started from the Crystallography Open Database's entry 2106407, which PET-MAD relaxed first."], "structure_relaxed_by_PET_MAD": {"cell_angstrom": [[5.946, 0.0, 0.0], [-1.691, 11.772, 0.0], [0.0, 0.0, 28.783]], "elements": ["Ta", "Ta", "N", "N", "N", "N", "N", "N", "Ta", "Ta", "Ta", "Ta", "Ta", "Ta", "N", "N", "N", "N", "N", "N", "Ta", "Ta", "Ta", "Ta", "Ta", "Ta", "N", "N", "N", "N", "N", "N", "Ta", "Ta", "Ta", "Ta", "Ta", "Ta", "N", "N", "N", "N", "N", "N", "Ta", "Ta", "Ta", "Ta", "Ta", "Ta", "N", "N", "N", "N", "N", "N", "Ta", "Ta", "Ta", "Ta", "Mo", "Mo", "Mo", "Mo", "Mo", "Mo", "Mo", "Mo", "Mo", "Mo", "Mo", "Mo", "Mo", "Mo", "Mo", "Mo", "Mo", "Mo", "Mo", "Mo", "Mo", "Mo", "Mo", "Mo", "Mo", "Mo", "Mo", "Mo", "Mo", "Mo", "Mo", "Mo", "Mo", "Mo", "Mo", "Mo", "Mo", "Mo", "Mo", "Mo"], "positions_angstrom": [[4.178, 4.462, 6.257], [3.333, 10.348, 6.257], [1.261, 1.68, 6.33], [0.416, 7.566, 6.33], [4.218, 2.735, 5.5], [3.372, 8.621, 5.5], [3.668, 0.062, 6.574], [2.823, 5.948, 6.574], [5.208, 1.657, 6.729], [4.363, 7.543, 6.729], [0.792, 5.702, 6.825], [-0.053, 11.588, 6.825], [2.24, 2.652, 7.735], [1.394, 8.538, 7.735], [5.058, 5.81, 8.11], [4.213, 11.696, 8.11], [4.017, 1.968, 8.535], [3.172, 7.854, 8.535], [1.384, 4.321, 8.486], [0.539, 10.207, 8.486], [5.268, 3.783, 8.735], [4.422, 9.669, 8.735], [3.004, 5.746, 8.731], [2.158, 11.632, 8.731], [0.846, 0.976, 9.685], [0.0, 6.862, 9.685], [3.654, 4.228, 10.131], [2.81, 10.103, 10.15], [2.604, 0.35, 10.432], [1.769, 6.256, 10.465], [-0.019, 2.621, 10.452], [-0.846, 8.496, 10.468], [1.579, 4.089, 10.654], [0.732, 9.962, 10.667], [3.807, 2.144, 10.662], [2.989, 8.019, 10.695], [4.542, 5.214, 11.664], [3.659, 11.123, 11.668], [2.242, 2.621, 12.143], [1.455, 8.513, 12.213], [0.401, 4.595, 12.303], [-0.494, 10.454, 12.322], [4.436, 1.038, 12.333], [3.674, 6.888, 12.391], [0.122, 2.443, 12.597], [-0.659, 8.304, 12.622], [2.336, 0.506, 12.564], [1.584, 6.375, 12.646], [3.184, 3.556, 13.755], [2.323, 9.531, 13.809], [0.698, 0.968, 13.971], [0.022, 6.756, 14.129], [4.944, 2.851, 14.612], [4.187, 8.79, 14.374], [2.25, 5.218, 14.355], [1.222, 11.191, 14.322], [0.163, 4.642, 14.393], [-0.838, 10.675, 14.422], [4.524, 0.697, 14.424], [3.896, 6.624, 14.512], [6.166, 16.115, 16.484], [6.629, 11.298, 16.529], [7.748, 13.75, 16.662], [9.064, 16.072, 16.668], [6.202, 6.666, 16.478], [7.727, 8.864, 16.688], [9.488, 11.301, 16.771], [4.875, 13.77, 15.893], [9.14, 6.607, 16.95], [4.66, 8.895, 16.515], [4.693, 16.032, 18.776], [4.885, 11.282, 18.832], [6.247, 13.676, 18.721], [7.653, 15.983, 18.829], [4.854, 6.618, 18.847], [6.311, 8.954, 18.803], [7.836, 11.341, 18.826], [9.277, 13.671, 18.765], [7.766, 6.596, 18.922], [9.286, 8.981, 18.866], [6.197, 16.023, 21.06], [6.278, 11.314, 21.06], [7.724, 13.668, 21.06], [9.17, 16.023, 21.06], [6.36, 6.605, 21.06], [7.806, 8.96, 21.06], [9.252, 11.314, 21.06], [4.751, 13.668, 21.06], [9.334, 6.605, 21.06], [4.833, 8.96, 21.06], [4.71, 16.023, 23.283], [4.792, 11.314, 23.283], [6.238, 13.668, 23.283], [7.683, 16.023, 23.283], [4.874, 6.605, 23.283], [6.319, 8.96, 23.283], [7.765, 11.314, 23.283], [9.211, 13.668, 23.283], [7.847, 6.605, 23.283], [9.293, 8.96, 23.283]]}, "structure_relaxed_by_DFT": {"cell_angstrom": [[5.946, 0.0, 0.0], [-1.691, 11.772, 0.0], [0.0, 0.0, 28.783]], "elements": ["Ta", "Ta", "N", "N", "N", "N", "N", "N", "Ta", "Ta", "Ta", "Ta", "Ta", "Ta", "N", "N", "N", "N", "N", "N", "Ta", "Ta", "Ta", "Ta", "Ta", "Ta", "N", "N", "N", "N", "N", "N", "Ta", "Ta", "Ta", "Ta", "Ta", "Ta", "N", "N", "N", "N", "N", "N", "Ta", "Ta", "Ta", "Ta", "Ta", "Ta", "N", "N", "N", "N", "N", "N", "Ta", "Ta", "Ta", "Ta", "Mo", "Mo", "Mo", "Mo", "Mo", "Mo", "Mo", "Mo", "Mo", "Mo", "Mo", "Mo", "Mo", "Mo", "Mo", "Mo", "Mo", "Mo", "Mo", "Mo", "Mo", "Mo", "Mo", "Mo", "Mo", "Mo", "Mo", "Mo", "Mo", "Mo", "Mo", "Mo", "Mo", "Mo", "Mo", "Mo", "Mo", "Mo", "Mo", "Mo"], "positions_angstrom": [[4.178, 4.462, 6.257], [3.333, 10.348, 6.257], [1.261, 1.68, 6.33], [0.416, 7.566, 6.33], [4.218, 2.735, 5.5], [3.372, 8.621, 5.5], [3.668, 0.062, 6.574], [2.823, 5.948, 6.574], [5.208, 1.657, 6.729], [4.363, 7.543, 6.729], [0.792, 5.702, 6.825], [-0.053, 11.588, 6.825], [2.24, 2.652, 7.735], [1.394, 8.538, 7.735], [5.058, 5.81, 8.11], [4.213, 11.696, 8.11], [4.017, 1.968, 8.535], [3.172, 7.854, 8.535], [1.384, 4.321, 8.486], [0.539, 10.207, 8.486], [5.268, 3.783, 8.735], [4.422, 9.669, 8.735], [3.004, 5.746, 8.731], [2.158, 11.632, 8.731], [0.846, 0.976, 9.685], [0.0, 6.862, 9.685], [3.643, 4.215, 10.112], [2.792, 10.088, 10.11], [2.61, 0.346, 10.437], [1.773, 6.235, 10.463], [-0.022, 2.624, 10.461], [-0.857, 8.503, 10.475], [1.575, 4.086, 10.657], [0.73, 9.963, 10.66], [3.812, 2.136, 10.658], [2.984, 8.009, 10.683], [4.539, 5.216, 11.639], [3.661, 11.106, 11.627], [2.245, 2.6, 12.132], [1.431, 8.482, 12.175], [0.396, 4.589, 12.304], [-0.485, 10.47, 12.315], [4.456, 1.032, 12.311], [3.664, 6.9, 12.362], [0.122, 2.442, 12.594], [-0.66, 8.309, 12.61], [2.346, 0.505, 12.556], [1.58, 6.367, 12.631], [3.17, 3.57, 13.73], [2.335, 9.543, 13.73], [0.716, 0.971, 13.964], [0.023, 6.775, 14.073], [4.977, 2.868, 14.526], [4.189, 8.81, 14.354], [2.258, 5.246, 14.345], [1.242, 11.202, 14.299], [0.175, 4.68, 14.398], [-0.814, 10.692, 14.41], [4.544, 0.72, 14.412], [3.909, 6.667, 14.49], [6.171, 16.166, 16.478], [6.61, 11.318, 16.515], [7.74, 13.774, 16.635], [9.063, 16.082, 16.623], [6.217, 6.705, 16.497], [7.71, 8.883, 16.645], [9.47, 11.29, 16.753], [4.908, 13.763, 15.89], [9.138, 6.598, 16.924], [4.666, 8.89, 16.513], [4.693, 16.002, 18.732], [4.883, 11.304, 18.804], [6.249, 13.69, 18.671], [7.655, 16.006, 18.815], [4.858, 6.601, 18.812], [6.315, 8.986, 18.773], [7.825, 11.347, 18.813], [9.292, 13.665, 18.739], [7.755, 6.598, 18.887], [9.288, 8.964, 18.814], [6.208, 16.027, 21.006], [6.29, 11.318, 21.006], [7.736, 13.672, 21.006], [9.182, 16.027, 21.006], [6.372, 6.609, 21.006], [7.818, 8.964, 21.006], [9.264, 11.318, 21.006], [4.763, 13.672, 21.006], [9.345, 6.609, 21.006], [4.844, 8.964, 21.006], [4.722, 16.027, 23.229], [4.804, 11.318, 23.229], [6.249, 13.672, 23.229], [7.695, 16.027, 23.229], [4.885, 6.609, 23.229], [6.331, 8.964, 23.229], [7.777, 11.318, 23.229], [9.223, 13.672, 23.229], [7.859, 6.609, 23.229], [9.304, 8.964, 23.229]]}, "run_times": ["search of a film's placings with PET-MAD (100 atoms): 53 s on 16 vCPUs (Intel Xeon).", "r²SCAN+rVV10 relaxation of a slab, 5 runs (40 to 100 atoms): 53 to 440 s each on 16 vCPUs (AMD EPYC, Intel Xeon)."]}